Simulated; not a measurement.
{"formula": "Pd2VTe6", "space_group": "C2/m", "property": "band gap", "method": {"name": "HSE06, without phonons or spin–orbit coupling", "program": "dft", "known_error": "In our tests HSE06 left no gap in two magnets that are measured to have one of about 1 eV or more."}, "notes": ["The calculation keeps the crystal's symmetry, so it could miss a gap that needs orbitals or charges to order, or atoms to pair.", "The remaining notes are on the crystal's structure and ground state.", "r²SCAN+rVV10 can give a metal moments that are too large, or that the real one lacks, and can choose the wrong order."], "caution": "The crystal's structure or ground state is in some doubt; see the notes after the results.", "structure": {"cell": {"a": 20.85, "b": 3.949, "c": 5.573, "beta": 91.12}, "sites": [["Pd", "4i", 0.3336, 0, 1.0068], ["V", "2a", 0, 0, 0], ["Te", "4i", 0.114, 0, 0.2514], ["Te", "4i", 0.2779, 0.5, 0.2504], ["Te", "4i", 0.4459, 0, 0.2742]], "relaxed_in": "r²SCAN+rVV10", "starting_structure": "a calculated one from the Alexandria database"}, "values": {"band_gap_eV": 0.0}, "ground_state": {"method": "r²SCAN+rVV10", "program": "dft", "energy_above_hull_meV_per_atom": 63, "band_gap_eV": 0.0, "band_gap_with_spin_orbit_eV": 0.0, "magnetic_order": "ferromagnetic", "kind_of_order_is_decided_in_this_method": false}, "notes_on_the_results": {"notes": ["Neither spin has a gap at the Fermi level in HSE06.", "The remaining notes are on the crystal's structure and ground state.", "The crystal's relaxation moved far from the starting structure.", "The magnetic order is undecided, since the lowest states are too close to rank with confidence."]}, "run_times": {"this_property": ["HSE06 single point with band energies, 2 runs (9 atoms, 72 k-points, bands at 15 k-points, spin-polarised): 3.2 to 3.5 min each on 16 vCPUs (Intel Xeon).", "PBEsol+U single point, 2 runs (9 atoms, 16 k-points, spin-polarised): 5 to 13 s each on 4 vCPUs.", "PBEsol+U search for the lowest filling of the orbitals (9 atoms, 16 k-points, spin-polarised, light settings): 8 s on 4 vCPUs (AMD EPYC).", "Together these used 1.8 vCPU-hours."]}}